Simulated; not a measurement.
{"material": "amorphous SiO₂/largely crystalline HfO₂ with an oxide layer of 75% W and 25% Mo", "family": "dipole layers between amorphous silica and largely crystalline hafnia", "design": {"dopant": "W", "codopant": "Mo", "share": 25}, "added_cations_1e14_per_cm2": {"Mo": 1.81, "W": 5.44}, "method": "Learned potentials made this structure. NEP89 quenched the two films, and PET-MAD relaxed them, and then, with every mass set to 25 u, melted the middle of the stack at 5000 K, held it at 3200 K for 4.5 ps, cooled it to 1400 K in 9 ps and then to 100 K, and relaxed it. r²SCAN at 500 eV (PAW, Γ point, dipole correction) then relaxed it for up to 12 steps, towards 0.12 eV/Å. Atoms tagged 0 stayed where the potentials put them, and those tagged 2 moved as one body. The undoped stacks' and crystalline oxides' values were calculated beforehand in the DFT code, with the same PAW files. A threshold shift is the vacuum step of a blank, which is the same stack with a layer of HfO₂, less this stack's.", "check_against_measurements": "This method missed its check: for six elements, differences between mean shifts were 0.32 V off, where 0.25 was allowed and predicting no change gives 0.44. That supports a large change's direction, and not its size. The other quantities are unchecked. No measured shift was compared for Mo. No measured shift was compared for W.", "limits": "There is no silicon channel, gate metal or fixed charge, and the layer was put at the interface by hand. The potentials have no explicit long-range electrostatics. PET-MAD's energies favour large dipoles more than r²SCAN's do, so it probably exaggerates differences between layers. The slab's free faces can set its gap. The melt's height is fixed by an assumed volume for each oxide, which the added thickness mostly repeats.", "note": "This is one small glass. Its step scatters from glass to glass by 0.6 to 1.2 V, depending on the layer, so only the mean of many is a prediction. A state's shares are as the DFT code divides it among the atoms, and another division would give other shares.", "zero_of_the_shifts": "The blank only adds HfO₂ to HfO₂, which should shift nothing, yet its vacuum step lies 0.26 ± 0.05 V from that of the stack with no layer, for an unknown cause. So the zero of these shifts is unsure by about that much, and those from the blank were mostly more negative than the measured ones. This layer's mean shift is negative from the blank and positive from the stack with no layer, so the calculation doesn't show which way it moves a threshold.", "threshold_shift_of_all_cells_V": {"mean": -0.197, "standard_error": 0.074, "cells": 125, "mean_from_the_stack_with_no_layer": 0.069}, "r2SCAN": {"vacuum_step_hafnia_less_silica_eV": -1.094, "slab_gap_eV": 2.076, "highest_filled_state_shares": {"O": 0.95, "Si": 0.0, "Hf": 0.05, "W": 0.0, "Mo": 0.0}, "lowest_empty_state_shares": {"O": 0.38, "Si": 0.01, "Hf": 0.0, "W": 0.09, "Mo": 0.52}, "threshold_shift_V": 0.298, "largest_force_left_eV_per_angstrom": 0.077, "dopants": {"Mo": {"effective_coordination_number": 3.75, "oxygen_bond_angstrom": 1.781, "share_of_its_oxygens_on_Si": 0.11, "share_of_its_oxygens_on_Hf": 0.22}, "W": {"effective_coordination_number": 4.18, "oxygen_bond_angstrom": 1.812, "share_of_its_oxygens_on_Si": 0.04, "share_of_its_oxygens_on_Hf": 0.52}}, "Si_O_Si_bridges": 47, "oxygens_on_one_Si": 2, "O_O_bonds": 0}, "structure_from_the_learned_potentials": {"cell_angstrom": [10.5, 10.5, 31.0], "elements": "O Si O O Si O O O Si O O O Si Si O O Si O O Si Si Si O O O O O O O Si Si O O Si O Si Si O Si O O O O O O O Si O O Si O Si O Si O Si O O O Si O O O Si O O Si Si O O O O O O Hf O O Hf O Hf O Hf O O Hf O O O O O O Hf O O Hf Hf O O Hf O Hf O O O O O O Hf Hf Hf O Hf O Hf Hf O Hf O O O O Hf O O O Hf Hf O O Hf O O O Hf O O Hf O O O Hf O O O O O O O O O O W O O O Mo O O O O W W W O W O W O O O O O O Mo O O", "tags": "11101001111001111000000001101101110011010000100011111010011010010000101122212222121121212211212111112211211111222112112211221221122212111222122111111111111111111111111111111111", "positions_angstrom": [[0.359, 8.613, 12.714], [9.753, 9.657, 12.178], [6.001, 6.219, 9.24], [5.727, 4.44, 7.487], [2.889, 8.017, 11.253], [9.86, 3.636, 6.087], [4.069, 10.345, 7.826], [7.654, 7.846, 10.684], [0.729, 1.742, 12.014], [6.81, 3.857, 9.841], [6.037, 8.096, 12.996], [3.89, 1.062, 5.484], [5.192, 7.603, 6.272], [6.086, 1.046, 11.051], [0.888, 4.95, 10.22], [3.252, 5.686, 9.205], [1.689, 6.106, 9.402], [2.062, 2.992, 5.836], [9.553, 6.292, 6.245], [6.739, 4.906, 8.645], [4.602, 10.347, 6.281], [10.162, 10.208, 6.713], [0.714, 2.523, 8.024], [4.682, 3.587, 5.399], [3.867, 2.398, 7.742], [8.352, 9.221, 12.853], [2.226, 1.374, 12.466], [0.279, 1.008, 5.916], [8.896, 2.271, 9.333], [8.536, 8.671, 9.56], [3.622, 2.554, 6.122], [1.704, 7.541, 10.215], [4.769, 1.188, 11.994], [7.105, 8.733, 11.938], [6.201, 0.14, 6.448], [4.479, 6.776, 9.115], [0.926, 7.164, 13.134], [0.614, 1.524, 10.422], [4.22, 1.172, 8.768], [3.15, 1.063, 9.964], [7.399, 4.626, 5.511], [4.439, 8.884, 5.574], [8.222, 4.952, 7.958], [5.248, 6.187, 5.477], [5.665, 1.306, 9.492], [1.017, 6.368, 7.953], [5.783, 4.693, 5.895], [9.318, 7.638, 8.581], [0.088, 5.955, 12.451], [0.011, 4.612, 11.557], [3.027, 9.567, 11.63], [3.309, 0.654, 11.53], [10.173, 0.664, 12.627], [8.778, 4.847, 6.412], [6.471, 10.004, 11.205], [7.301, 9.563, 6.951], [8.658, 9.953, 6.172], [3.174, 7.393, 17.974], [2.491, 7.196, 12.629], [10.303, 7.266, 7.337], [7.342, 1.988, 11.454], [10.142, 0.188, 8.267], [4.367, 7.405, 7.642], [8.061, 3.073, 10.47], [7.586, 9.566, 8.554], [0.325, 8.695, 6.683], [10.347, 1.604, 9.035], [0.586, 2.57, 6.408], [8.991, 4.191, 11.18], [6.732, 8.081, 6.548], [9.526, 9.547, 10.551], [4.275, 7.69, 10.45], [8.724, 9.424, 23.586], [5.225, 6.701, 23.786], [1.726, 8.175, 25.171], [7.07, 5.334, 21.935], [3.467, 1.779, 25.595], [10.472, 0.338, 24.065], [5.218, 4.171, 23.589], [10.472, 5.587, 24.072], [8.66, 5.312, 19.917], [5.227, 8.174, 25.176], [3.33, 5.185, 21.848], [8.868, 1.016, 15.73], [6.973, 0.337, 24.072], [2.751, 7.844, 20.55], [6.971, 1.776, 25.6], [5.288, 0.59, 16.797], [10.475, 9.47, 25.538], [1.723, 6.7, 23.783], [5.342, 0.741, 19.702], [8.668, 3.896, 21.507], [1.722, 1.451, 23.779], [5.783, 8.367, 19.516], [8.719, 2.923, 25.176], [1.772, 9.21, 21.554], [3.198, 0.154, 21.816], [7.131, 8.149, 21.84], [7.114, 1.669, 19.685], [1.496, 5.24, 19.861], [1.719, 2.922, 25.172], [6.978, 9.47, 25.548], [6.429, 3.696, 19.448], [10.206, 0.899, 18.275], [3.475, 7.031, 25.595], [3.864, 2.809, 21.002], [10.345, 2.752, 21.84], [5.345, 4.067, 21.376], [10.354, 1.325, 20.367], [10.328, 6.556, 20.146], [10.472, 1.776, 25.596], [3.473, 5.587, 24.07], [8.724, 6.701, 23.784], [3.298, 1.127, 19.998], [1.668, 3.932, 21.457], [8.722, 1.454, 23.783], [7.901, 4.311, 18.183], [0.084, 7.951, 21.584], [3.477, 9.473, 25.547], [10.476, 7.028, 25.6], [8.926, 2.781, 19.71], [8.818, 9.077, 21.48], [5.23, 9.421, 23.59], [5.223, 1.45, 23.786], [6.966, 2.642, 21.617], [8.726, 8.174, 25.173], [6.972, 5.586, 24.074], [10.44, 5.277, 21.884], [8.713, 7.84, 19.868], [3.472, 0.337, 24.069], [6.963, 4.219, 25.55], [1.729, 9.422, 23.586], [1.506, 10.212, 19.738], [5.219, 2.925, 25.175], [8.401, 0.357, 20.642], [0.069, 0.006, 21.933], [3.324, 6.159, 19.665], [8.714, 4.173, 23.592], [6.977, 7.027, 25.601], [1.72, 4.172, 23.589], [6.974, 6.832, 20.389], [10.465, 4.219, 25.546], [3.468, 4.222, 25.547], [3.983, 3.363, 15.736], [0.646, 7.774, 18.744], [7.007, 4.698, 16.281], [1.507, 4.73, 16.488], [6.699, 9.985, 14.996], [9.727, 4.527, 14.805], [9.484, 5.919, 17.264], [7.248, 10.383, 18.288], [10.158, 1.797, 16.762], [1.581, 9.464, 16.777], [7.78, 7.276, 15.522], [1.297, 2.124, 16.178], [5.542, 8.626, 14.742], [5.173, 5.81, 20.269], [1.583, 2.344, 20.125], [0.724, 6.932, 14.756], [5.134, 6.754, 15.258], [0.05, 5.567, 15.869], [6.846, 1.189, 16.104], [5.585, 9.666, 18.338], [3.629, 4.698, 18.114], [6.568, 6.425, 16.395], [0.549, 3.308, 12.366], [2.064, 8.815, 18.273], [7.302, 2.3, 17.569], [4.041, 9.32, 14.616], [6.903, 6.303, 18.225], [6.417, 2.283, 14.901], [5.705, 8.475, 16.864], [9.623, 3.409, 17.245], [2.945, 3.44, 17.045], [3.236, 2.015, 18.053], [3.682, 9.911, 18.622]]}, "structure_after_r2SCAN": {"cell_angstrom": [10.5, 10.5, 31.0], "elements": "O Si O O Si O O O Si O O O Si Si O O Si O O Si Si Si O O O O O O O Si Si O O Si O Si Si O Si O O O O O O O Si O O Si O Si O Si O Si O O O Si O O O Si O O Si Si O O O O O O Hf O O Hf O Hf O Hf O O Hf O O O O O O Hf O O Hf Hf O O Hf O Hf O O O O O O Hf Hf Hf O Hf O Hf Hf O Hf O O O O Hf O O O Hf Hf O O Hf O O O Hf O O Hf O O O Hf O O O O O O O O O O W O O O Mo O O O O W W W O W O W O O O O O O Mo O O", "tags": "11101001111001111000000001101101110011010000100011111010011010010000101122212222121121212211212111112211211111222112112211221221122212111222122111111111111111111111111111111111", "positions_angstrom": [[0.339, 8.576, 12.751], [9.754, 9.624, 12.18], [5.999, 6.216, 9.24], [5.727, 4.44, 7.487], [2.87, 8.005, 11.242], [9.86, 3.636, 6.087], [4.069, 10.345, 7.826], [7.675, 7.819, 10.632], [0.73, 1.724, 12.012], [6.809, 3.856, 9.838], [6.016, 7.976, 12.822], [3.89, 1.062, 5.484], [5.192, 7.603, 6.272], [6.09, 1.026, 11.037], [0.89, 4.934, 10.212], [3.252, 5.683, 9.206], [1.688, 6.096, 9.399], [2.062, 2.992, 5.836], [9.553, 6.292, 6.245], [6.739, 4.906, 8.645], [4.602, 10.347, 6.281], [10.162, 10.208, 6.713], [0.714, 2.523, 8.024], [4.682, 3.587, 5.399], [3.867, 2.398, 7.742], [8.334, 9.187, 12.813], [2.231, 1.371, 12.458], [0.279, 1.008, 5.916], [8.89, 2.262, 9.326], [8.553, 8.678, 9.546], [3.622, 2.554, 6.122], [1.686, 7.529, 10.208], [4.776, 1.134, 11.988], [7.109, 8.699, 11.87], [6.201, 0.14, 6.448], [4.479, 6.776, 9.115], [0.931, 7.131, 13.146], [0.612, 1.518, 10.421], [4.22, 1.172, 8.768], [3.15, 1.059, 9.961], [7.399, 4.626, 5.511], [4.439, 8.884, 5.574], [8.222, 4.952, 7.958], [5.248, 6.187, 5.477], [5.664, 1.312, 9.485], [1.017, 6.368, 7.953], [5.783, 4.693, 5.895], [9.318, 7.638, 8.581], [0.09, 5.938, 12.438], [0.012, 4.596, 11.547], [2.98, 9.557, 11.62], [3.305, 0.636, 11.523], [10.185, 0.634, 12.624], [8.778, 4.847, 6.412], [6.492, 9.986, 11.154], [7.301, 9.563, 6.951], [8.658, 9.953, 6.172], [3.133, 7.072, 17.702], [2.488, 7.171, 12.615], [10.303, 7.266, 7.337], [7.338, 1.976, 11.444], [10.142, 0.188, 8.267], [4.367, 7.405, 7.642], [8.055, 3.064, 10.463], [7.586, 9.566, 8.554], [0.325, 8.695, 6.683], [10.347, 1.604, 9.035], [0.586, 2.57, 6.408], [8.994, 4.177, 11.168], [6.732, 8.081, 6.548], [9.551, 9.53, 10.55], [4.258, 7.7, 10.438], [8.72, 9.092, 23.348], [5.221, 6.369, 23.547], [1.722, 7.843, 24.933], [7.054, 5.012, 21.714], [3.463, 1.447, 25.356], [10.468, 0.006, 23.826], [5.214, 3.839, 23.35], [10.468, 5.255, 23.834], [8.626, 4.996, 19.741], [5.223, 7.842, 24.937], [3.319, 4.84, 21.586], [8.876, 0.68, 15.519], [6.969, 0.005, 23.834], [2.766, 7.539, 20.268], [6.967, 1.444, 25.362], [5.311, 0.303, 16.608], [10.471, 9.138, 25.3], [1.719, 6.368, 23.545], [5.369, 0.409, 19.461], [8.661, 3.572, 21.292], [1.717, 1.119, 23.541], [5.774, 8.052, 19.301], [8.715, 2.591, 24.938], [1.78, 8.878, 21.316], [3.208, -0.178, 21.578], [7.144, 7.855, 21.611], [7.136, 1.348, 19.469], [1.488, 4.944, 19.588], [1.715, 2.59, 24.934], [6.974, 9.138, 25.31], [6.454, 3.382, 19.228], [10.267, 0.614, 18.051], [3.47, 6.699, 25.356], [3.955, 2.452, 20.725], [10.329, 2.425, 21.619], [5.346, 3.754, 21.137], [10.385, 1.018, 20.148], [10.299, 6.237, 19.812], [10.467, 1.444, 25.358], [3.469, 5.255, 23.832], [8.72, 6.369, 23.546], [3.319, 0.804, 19.777], [1.622, 3.664, 21.222], [8.718, 1.122, 23.544], [7.956, 3.974, 18.01], [0.097, 7.622, 21.274], [3.473, 9.141, 25.308], [10.472, 6.696, 25.361], [8.948, 2.482, 19.465], [8.842, 8.754, 21.232], [5.226, 9.089, 23.352], [5.219, 1.118, 23.548], [6.984, 2.308, 21.378], [8.722, 7.842, 24.934], [6.968, 5.254, 23.835], [10.439, 4.961, 21.622], [8.683, 7.529, 19.62], [3.468, 0.005, 23.831], [6.958, 3.887, 25.311], [1.725, 9.09, 23.347], [1.529, 9.908, 19.516], [5.215, 2.593, 24.936], [8.434, 0.051, 20.411], [0.085, -0.328, 21.693], [3.322, 5.845, 19.392], [8.709, 3.841, 23.353], [6.972, 6.695, 25.362], [1.715, 3.84, 23.351], [6.959, 6.525, 20.19], [10.46, 3.887, 25.307], [3.464, 3.89, 25.308], [4.031, 2.981, 15.514], [0.622, 7.55, 18.486], [7.153, 4.412, 16.077], [1.544, 4.44, 16.174], [6.717, 9.672, 14.847], [9.67, 4.526, 14.726], [9.678, 5.574, 17.373], [7.282, 10.04, 18.076], [10.19, 1.468, 16.516], [1.606, 9.227, 16.551], [8.093, 6.953, 15.496], [1.315, 1.829, 15.902], [5.514, 8.36, 14.589], [5.163, 5.495, 20.017], [1.614, 2.043, 19.948], [0.775, 6.844, 14.764], [5.362, 6.463, 14.98], [0.099, 5.425, 15.816], [6.869, 0.89, 15.899], [5.611, 9.357, 18.126], [3.616, 4.372, 17.843], [6.751, 6.143, 16.2], [0.545, 3.291, 12.362], [2.075, 8.534, 18.036], [7.316, 1.988, 17.363], [4.0, 9.044, 14.516], [6.952, 5.994, 18.025], [6.466, 1.967, 14.673], [5.765, 8.14, 16.663], [9.637, 3.07, 16.976], [2.946, 3.102, 16.778], [3.197, 1.704, 17.829], [3.707, 9.592, 18.384]]}, "run_times": ["melt and quench of 2 cells with the learned potential PET-MAD, 64 runs (176 atoms): 2,081 to 5,469 s each on 4 vCPUs (AMD EPYC, Intel Xeon).", "r²SCAN relaxation, 127 runs (176 atoms): 154 to 815 s each on 16 vCPUs (AMD EPYC, Intel Xeon).", "HSE06 single point, 4 runs (176 atoms): 682 to 804 s each on 16 vCPUs (AMD EPYC, Intel Xeon)."]}